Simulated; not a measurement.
{"formula": "La5In2Sn2", "space_group": "Cmce", "property": "orbital make-up of the electronic states", "method": {"name": "r²SCAN, with Löwdin's projections of the states", "program": "our DFT code", "known_error": "In our tests on 61 crystals, our DFT code and VASP agreed within 0.05 eV on a centre and 1 point on a share nine times in ten, but another choice of orbitals often changes a share by 10 to 60% of itself, and typically moves a centre by 0.1 eV, or by 0.3 for an early metal's d and 0.7 for a metal's p."}, "notes": ["Our DFT code projects the states on free atoms' orbitals, made orthogonal by Löwdin's method, and our own script averages over energy, so counts and shares are approximate.", "A shell's centre is the mean energy of the middle 80% of its filled states, over all its element's atoms, and its marks are the means around their 10% and 90% points. Its count includes its share of the bonds, so a formally empty shell has one too.", "Energies are from the Fermi level, and states are counted down to −12 eV, or −17 for La 5d, In 5s, In 5p, Sn 5s and Sn 5p. A shell may have gaps between its marks, so its centre is a mean and needn't be a level. Weight in a distant band can pull a mark far out, and the centre too.", "Densities of states are of both spins, and are converged to about 5%, except beside narrow peaks and in dips. Those at the Fermi level are averaged over about 0.1 eV, so beside a steep edge they take in its tail.", "The rest of the states lies in shells that aren't named, such as most elements' outer s, or in no orbital, as between the atoms. Most metals' empty p shells aren't projected on, so their neighbours' counts and shares take in part of that weight.", "The d shell of La is wide enough to take in part of the neighbours' states, so its weight in the filled states and at the Fermi level can be too high.", "The f shell of La is empty in the free atom, so its count is mixed in from other states, and its weight in the filled states and at the Fermi level depends much on the projection.", "These states are calculated without spin–orbit coupling, which would split In 5p and Sn 5p.", "The remaining notes are on the crystal's structure and ground state.", "r²SCAN can give a metal moments that are too large, or that the real one lacks, and can choose the wrong order."], "structure": {"cell": {"a": 16.663, "b": 8.536, "c": 8.574}, "sites": [["La", "4a", 0, 0, 0], ["La", "16g", 0.137, 0.1816, 0.3259], ["In", "8d", 0.2096, 0, 0], ["Sn", "8f", 0, 0.1213, 0.6243]], "relaxed_in": "r²SCAN", "starting_structure": "a calculated one from the Alexandria database"}, "values": {"filled_shells": {"La 5d": {"electrons_per_atom": 2.0, "centre_eV": -1.44, "lower_mark_eV": -5.0, "upper_mark_eV": -0.2}, "La 4f": {"electrons_per_atom": 0.1, "centre_eV": -0.92, "lower_mark_eV": -3.4, "upper_mark_eV": -0.1}, "In 5s": {"electrons_per_atom": 1.3, "centre_eV": -5.06, "lower_mark_eV": -5.5, "upper_mark_eV": -4.0}, "In 5p": {"electrons_per_atom": 2.2, "centre_eV": -0.91, "lower_mark_eV": -2.1, "upper_mark_eV": -0.2}, "Sn 5s": {"electrons_per_atom": 1.3, "centre_eV": -7.07, "lower_mark_eV": -8.0, "upper_mark_eV": -5.4}, "Sn 5p": {"electrons_per_atom": 2.9, "centre_eV": -1.76, "lower_mark_eV": -3.2, "upper_mark_eV": -0.7}}, "states_at_the_fermi_level_per_eV_per_atom": 0.9, "mean_states_per_eV_per_atom_in_ranges_from_the_fermi_level": {"−1.5 to 0 eV": 1.02, "−0.3 to 0 eV": 0.9, "0 to 0.3 eV": 0.9, "0 to 1.5 eV": 0.96}, "shares_at_the_fermi_level_percent": {"La 5d": 59, "In 5p": 25, "La 4f": 6, "Sn 5p": 5, "In 5s": 1, "the rest": 4}, "states_at_the_fermi_level_per_eV_per_atom_of_its_element": {"La 5d": 0.94, "La 4f": 0.096, "In 5s": 0.028, "In 5p": 1.0, "Sn 5s": 0.018, "Sn 5p": 0.22}}, "ground_state": {"method": "r²SCAN", "program": "our DFT code", "energy_above_hull_meV_per_atom": 73, "magnetic_order": "ferromagnetic"}, "notes_on_the_results": {"notes": ["Within 1.5 eV of the Fermi level the density of states, per eV and atom and averaged over about 0.1 eV, is highest (1.78) at the upper end of that range. Within 1.5 eV of the Fermi level it is lowest (0.81) at +0.85 eV."]}, "run_times": {"this_property": ["Our DFT code, r²SCAN single point with density of states, 2 runs (18 atoms, 648-point k-mesh for the density of states, spin-polarised): 2.9 min (100 k-points) and 4.6 min (7×7×7 k-mesh) on 16 vCPUs (AMD EPYC)."]}}